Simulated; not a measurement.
{"formula": "BiTaF8", "space_group": "P2_1/m", "property": "Seebeck coefficient against doping and temperature", "of": {"carriers": "holes"}, "method": {"name": "Boltzmann equation at a constant relaxation time, on HSE06's bands with spin–orbit coupling, as our own script fitted them to its levels and r²SCAN's", "program": "The DFT code and BoltzTraP2 26.3.1", "known_error": "In our only tests with gaps over 1 eV in r²SCAN, on three oxides and TiCoSb, whose gaps reach 2.2 eV, it fell short of all 14 measured coefficients, typically by a third."}, "notes": ["BoltzTraP2 interpolated the bands from 163 k-points that symmetry leaves distinct, and misses further points near the edges by about 2 meV.", "Each mass is that of one parabolic band with as many holes and the same conductivity or Seebeck coefficient.", "While one sign of carrier conducts, the coefficient depends on how the relaxation time changes with energy, and not on its length. The second set of values has scattering in proportion to the density of states, which in doped crystals missed measurements by more, nearly always falling short, and sometimes had the wrong sign.", "Doping only moves the Fermi level in the static crystal's bands, which is crude at 10²¹ per cm³. Phonon drag and polarons are left out, and whether the crystal can be so doped or so heated isn't calculated.", "The remaining notes are on the crystal's structure and ground state.", "Without spin–orbit coupling, the gap in r²SCAN+rVV10 of a compound of Pb, Bi or Po can be far wider than the real one, as it is in PbTe and Bi₂Te₃.", "With spin–orbit coupling a gap in r²SCAN+rVV10 is usually too narrow, so it needn't be nearer the real one than the gap without."], "caution": "Some of these results are doubtful; see the notes after them.", "structure": {"cell": {"a": 6.305, "b": 6.737, "c": 7.089, "beta": 104.58}, "sites": [["Bi", "2e", 0.0712, 0.25, 0.4247], ["Ta", "2e", 0.6896, 0.25, 0.8152], ["F", "2e", 0.4525, 0.25, 0.9244], ["F", "2e", 0.5016, 0.25, 0.5605], ["F", "2e", 0.8842, 0.25, 0.0727], ["F", "2e", 0.9575, 0.25, 0.7157], ["F", "4f", 0.196, 0.5338, 0.6097], ["F", "4f", 0.2777, 0.029, 0.2019]], "relaxed_in": "r²SCAN+rVV10", "starting_structure": "a guess, made by putting other elements into another crystal's structure, and relaxing or resizing it with learned potentials"}, "values": {"net_doping_per_cm3": [1e+18, 1e+19, 1e+20, 1e+21], "seebeck_coefficient_microvolt_per_K": {"300 K": [722, 523, 326, 136], "600 K": [792, 593, 395, 200], "900 K": [821, 623, 424, 225]}, "seebeck_coefficient_with_scattering_by_density_of_states_microvolt_per_K": {"300 K": [695, 498, 305, 148], "600 K": [844, 646, 450, 266], "900 K": [880, 682, 483, 282]}, "seebeck_coefficient_by_axis_microvolt_per_K": {"best conducting": {"300 K": [750, 552, 354, 164], "600 K": [822, 624, 425, 227], "900 K": [844, 645, 446, 244]}, "second": {"300 K": [690, 492, 293, 89], "600 K": [722, 524, 324, 116], "900 K": [737, 538, 339, 131]}, "third": {"300 K": [662, 464, 267, 90], "600 K": [723, 524, 326, 126], "900 K": [742, 543, 344, 139]}}, "conductivity_over_relaxation_time_1e18_per_ohm_m_s": {"300 K": [0.0052, 0.052, 0.51, 4.7], "600 K": [0.0047, 0.047, 0.47, 4.5], "900 K": [0.0047, 0.047, 0.47, 4.7]}, "conductivity_over_relaxation_time_by_axis_1e18_per_ohm_m_s": {"best conducting": {"300 K": [0.0084, 0.084, 0.85, 8.8], "600 K": [0.0098, 0.098, 0.98, 10], "900 K": [0.011, 0.11, 1.1, 12]}, "second": {"300 K": [0.0066, 0.066, 0.64, 5.0], "600 K": [0.004, 0.04, 0.39, 3.1], "900 K": [0.0028, 0.028, 0.27, 2.2]}, "third": {"300 K": [0.00055, 0.0054, 0.051, 0.33], "600 K": [0.0003, 0.003, 0.029, 0.23], "900 K": [0.00021, 0.0021, 0.021, 0.17]}}, "fermi_level_below_the_valence_band_top_eV": {"300 K": [-0.16, -0.1, -0.04, 0.04], "600 K": [-0.36, -0.24, -0.12, 0.01], "900 K": [-0.58, -0.4, -0.22, -0.02]}, "conductivity_mass_in_electron_masses": {"300 K": [5.4, 5.4, 5.5, 6.0], "600 K": [6.0, 6.0, 6.1, 6.2], "900 K": [6.0, 6.0, 6.0, 6.0]}, "seebeck_mass_in_electron_masses": {"300 K": [5.9, 5.9, 5.8, 5.3], "600 K": [5.0, 5.0, 5.0, 4.8], "900 K": [4.2, 4.2, 4.2, 4.0]}, "highest_power_factor_over_relaxation_time_1e10_W_per_m_K2_s": {"300 K": 9.1, "600 K": 18, "900 K": 24}, "doping_at_that_power_factor_per_cm3": {"300 K": 6e+20, "600 K": 1e+21, "900 K": 1e+21}, "seebeck_coefficient_at_that_power_factor_microvolt_per_K": {"300 K": 172, "600 K": 200, "900 K": 225}, "gap_of_these_bands_eV": 5.73}, "ground_state": {"method": "r²SCAN+rVV10", "program": "dft", "energy_above_hull_meV_per_atom": 10, "magnetic_order": "none"}, "notes_on_the_results": {"notes": ["The holes are so heavy that they may hop rather than move in bands, which the calculation assumes.", "The bands are r²SCAN's, corrected by a fit to HSE06's own levels at 38 k-points. Near the edges the fit misses a point that is left out of it by about 3 meV, on average.", "The bands have a gap of 5.73 eV, against a gap of 4.78 eV in r²SCAN with spin–orbit coupling.", "Within 0.3 eV of their top, the valence bands have maxima at the zone-boundary point k = (0.5, 0, 0) (one valley). Here k is in the reciprocal axes of the conventional cell. Valleys with a barrier of under 15 meV between them count as one.", "The values without an axis are for grains of all orientations side by side. In so low a symmetry the axes are the conductivity's principal ones, which are found anew at each doping and temperature. It can conduct under 5% as well along the third as it does at best, so the coefficient there is of little use.", "The highest power factor is sought among the dopings of 10¹⁷ to 10²¹ per cm³ that give the coefficient the carriers' own sign, and leave the Fermi level within 0.5 eV of the gap. At 600 and 900 K it is still rising at one of those limits."]}, "run_times": {"this_property": ["r²SCAN single point (20 atoms, 36 k-points): 11 s on 4 vCPUs (AMD EPYC).", "r²SCAN single point (20 atoms, 126 k-points): 10 s on 16 vCPUs (AMD EPYC).", "r²SCAN single point with band energies (20 atoms, 36 k-points, bands at 100 k-points): 10 s on 16 vCPUs (AMD EPYC).", "r²SCAN single point with band energies, 2 runs (20 atoms, 36 k-points): 15 s (bands at 11 k-points) and 16 s (bands at 22 k-points) on 4 vCPUs (AMD EPYC).", "r²SCAN+SOC single point with band energies, 5 runs (20 atoms, 36 k-points): from 7 s (bands at 9 k-points) to 74 s (bands at 84 k-points) on 16 vCPUs, summing to 2.8 min.", "Gaussian-process model of a hybrid's correction to the bands, 3 runs: 2 s each on 4 vCPUs (AMD EPYC), summing to 6 s.", "HSE06+SOC single point with band energies, 3 runs (20 atoms, 18 k-points, light settings): from 1.8 min (bands at 9 k-points) to 1.9 min (bands at 12 k-points) on 32 vCPUs (Intel Xeon), summing to 5.5 min.", "BoltzTraP2, band interpolation and Boltzmann transport (20 atoms, 10 bands, 163 irreducible k-points): 5 s on 4 vCPUs (AMD EPYC).", "BoltzTraP2, band interpolation and search for valleys (20 atoms, 10 bands, 163 irreducible k-points): 2 s on 4 vCPUs (AMD EPYC).", "Together these used 3.8 vCPU-hours."]}}